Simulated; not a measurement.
{"formula": "Cs2SeBr4", "space_group": "I4/mmm", "property": "band gap", "method": {"name": "HSE06, without phonons or spin–orbit coupling, but for the values that name the coupling", "program": "dft", "known_error": "In our tests on 150 semiconductors to which it gave 1 to 4 eV, HSE06 missed the measured gap by 0.3 eV on average, and was up to about 1 eV too narrow in ionic ones."}, "notes": ["HSE06's band edges were sought on its k-mesh, at points where the ground state's bands lie at or near their edges, and where its own levels pointed to a narrower gap. So a place that symmetry doesn't fix is usually taken from those bands, and is only rough.", "Coordinates of k are in the reciprocal axes of the conventional cell."], "values": {"band_gap_eV": 2.89, "gap_type": "indirect", "valence_top_at": "zone-boundary point k = (0.5, 0.5, 0.5)", "conduction_bottom_at": "near k = (0.51, 0, 0)", "least_direct_gap_eV": 2.95, "least_direct_gap_at": "near k = (0.51, 0, 0)", "band_gap_with_spin_orbit_eV": 2.88}, "structure": {"cell": {"a": 7.716, "c": 9.686}, "sites": [["Cs", "4d", 0, 0.5, 0.25], ["Se", "2a", 0, 0, 0], ["Br", "8h", 0.2402, 0.2402, 0]], "relaxed_in": "r²SCAN+rVV10", "starting_structure": "a calculated one from the Alexandria database"}, "ground_state": {"method": "r²SCAN+rVV10", "program": "dft", "energy_above_hull_meV_per_atom": 59, "band_gap_eV": 2.07, "magnetic_order": "none"}, "notes_on_the_results": {"notes": ["The gap with spin–orbit coupling is HSE06's, less the 0.01 eV that the coupling takes from the gap in r²SCAN on this structure."]}, "run_times": {"this_property": ["HSE06 single point with band energies (7 atoms, 45 k-points, bands at 5 k-points): 14 s on 16 vCPUs (AMD EPYC).", "r²SCAN single point, 2 runs (7 atoms): 6 s (45 k-points) and 10 s (5×5×5 k-mesh) on 4 vCPUs (AMD EPYC).", "r²SCAN single point with band energies, 2 runs (7 atoms, 45 k-points): 10 s (bands at 20 k-points) and 13 s (bands at 39 k-points) on 4 vCPUs (AMD EPYC).", "r²SCAN+SOC single point with band energies (7 atoms, 45 k-points, with a search for the band edges over many further k-points): 8 s on 16 vCPUs (AMD EPYC).", "Together these used 8.5 vCPU-minutes.", "Of these, the runs added for a study of the band edges with spin–orbit coupling (methods run: r²SCAN, r²SCAN+SOC) used 4.7 vCPU-minutes.", "A calculation may also rest on runs that weren't added for it."]}}